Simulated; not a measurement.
{"formula": "PtAu3In2", "space_group": "C2/m", "property": "electric field gradients and quadrupole couplings", "method": {"name": "r²SCAN", "program": "dft", "known_error": "These runs use's own PAW data, which differ from the ground state's."}, "notes": ["The gradients are for atoms at rest. Vzz is the tensor's principal value of largest size. A coupling is the size of eQVzz/h, for the isotope's tabulated quadrupole moment Q (Stone, IAEA, INDC(NDS)-0833, 2021). A site's number counts its element's sites in the structure's order.", "Spin–orbit coupling is left out, which can move the gradients at and beside Pt, Au and In. In our tests it moved some heavy elements' by next to nothing, and Bi's in Bi₂Se₃ by over half.", "At Pt, In1 and In2, a coarser mesh of k-points may change the gradient by up to a quarter, or by 0.04 × 10²¹ V/m² where it is small.", "We haven't compared a gradient at Pt with measurement, so the known error doesn't cover it."], "caution": "Some of these results are doubtful; see the notes after them.", "structure": {"cell": {"a": 13.43, "b": 3.426, "c": 10.647, "beta": 109.41}, "sites": [["Pt", "4i", 0.1074, 0, 0.0206], ["Au", "4i", 0.0632, 0, 0.405], ["Au", "4i", 0.2763, 0, 0.6195], ["Au", "4i", 0.3857, 0, 0.3548], ["In", "4i", 0.2286, 0, 0.8608], ["In", "4i", 0.4801, 0, 0.8265]], "relaxed_in": "r²SCAN", "starting_structure": "a calculated one from the Alexandria database"}, "values": {"sites": {"Pt": {"Vzz_1e21_V_per_m2": -21.6, "asymmetry": 0.08}, "Au1": {"Vzz_1e21_V_per_m2": -8.17, "asymmetry": 0.98, "isotope": "197Au", "quadrupole_coupling_size_MHz": 108, "highest_NQR_line_MHz": 62.1}, "Au2": {"Vzz_1e21_V_per_m2": -11.4, "asymmetry": 0.88, "Vzz_axis": "along a", "isotope": "197Au", "quadrupole_coupling_size_MHz": 150, "highest_NQR_line_MHz": 84.1}, "Au3": {"Vzz_1e21_V_per_m2": 12.2, "asymmetry": 0.34, "Vzz_axis": "at 85° to its shortest bond (to Au)", "isotope": "197Au", "quadrupole_coupling_size_MHz": 162, "highest_NQR_line_MHz": 82.3}, "In1": {"Vzz_1e21_V_per_m2": 5.21, "asymmetry": 0.68, "isotope": "115In", "quadrupole_coupling_size_MHz": 97.2, "highest_NQR_line_MHz": 15.6}, "In2": {"Vzz_1e21_V_per_m2": -7.49, "asymmetry": 0.95, "isotope": "115In", "quadrupole_coupling_size_MHz": 140, "highest_NQR_line_MHz": 21.5}}}, "ground_state": {"method": "r²SCAN", "program": "dft", "energy_above_hull_meV_per_atom": 73, "magnetic_order": "none"}, "notes_on_the_results": {"notes": ["By Löwdin's projections in the DFT code, Au1's d orbitals hold 9.73 electrons, and dxy + dx²−y² − (dxz + dyz)/2 − dz² is 0.00, with z along the axis of Vzz; Au2's d orbitals hold 9.75 electrons, and dxy + dx²−y² − (dxz + dyz)/2 − dz² is +0.03, with z along the axis of Vzz; Au3's d orbitals hold 9.72 electrons, and dxy + dx²−y² − (dxz + dyz)/2 − dz² is +0.01, with z along the axis of Vzz. These counts move charge from anions to cations, so they compare only between sites with like neighbours, and to about 0.03 electron. A positive imbalance makes Vzz more positive, but uneven p orbitals, which aren't counted, often outweigh it.", "The gradient at Pt is what is left of large parts that cancel.", "The gradient at Au1, Au2 and Au3 is less sure than the known error says. Those of linear gold(I) were 11 to 38% too small, and those of square-planar gold(III) up to 1.9 mm/s off, most of all where the measured one is near zero.", "Where the asymmetry is near 1, Vzz's sign and axis say little."]}, "run_times": {"this_property": ["r²SCAN single point with electric field gradients (12 atoms, 960 k-points): 43 s on 16 vCPUs (Intel Xeon).", "r²SCAN single point with electric field gradients on a coarser k-mesh as a check (12 atoms, 400 k-points): 1.9 min on 4 vCPUs (Intel Xeon).", "r²SCAN single point (12 atoms, 400 k-points): 21 s on 16 vCPUs (AMD EPYC).", "Together these used 24 vCPU-minutes."]}}